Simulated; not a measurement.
{"formula": "CsEuBr3", "space_group": "Pnma", "property": "Mössbauer parameters", "of": {"nucleus": "151Eu"}, "method": {"name": "r²SCAN+rVV10", "program": "dft", "known_error": "In our tests its isomer shifts missed 26 measured ones by 1.3 mm/s on average, of a range of 14."}, "notes": ["The parameters are for atoms at rest. Velocities are for the γ ray of 21.54 keV. The coupling is eQVzz, for the ground level's tabulated quadrupole moment Q of +903 mb (Stone, IAEA, INDC(NDS)-0833, 2021).", "The isomer shift is against EuF₃, from the density at the nucleus by a straight line that is fitted to the measured shifts of 26 sites. It spreads the shifts of Eu(II) about half as widely again as they are measured. For Eu(III) it has held only in oxides and a fluoride. Beside Cl and Br, r²SCAN left that ion partly divalent, and its shift 4 mm/s too low. We haven't compared this nucleus's calculated couplings with measured ones.", "Spin–orbit coupling is left out, which can move the gradients at and beside Eu. In our tests it moved some heavy elements' by next to nothing, and Bi's in Bi₂Se₃ by over half.", "The gradients are those of the magnetic state, whose order, uneven filling of the orbitals or slight distortion can give a site a gradient or an asymmetry that the structure's symmetry forbids.", "Where the asymmetry is near 1, the signs and Vzz's axis say little.", "The remaining notes are on the crystal's structure and ground state.", "r²SCAN can make the volume of a compound of divalent Eu 5% too small.", "r²SCAN puts europium's filled 4f states too high, so the real gap may be much wider than r²SCAN's.", "r²SCAN+rVV10 can choose the wrong magnetic order, or give one to a crystal that really has none."], "caution": "The crystal's structure or ground state is in some doubt; see the notes after the results.", "values": {"sites": {"Eu": {"isomer_shift_mm_per_s": -13.6, "quadrupole_coupling_mm_per_s": -1.48, "Vzz_1e21_V_per_m2": -1.18, "asymmetry": 0.83, "Vzz_axis": "at 57° to its shortest bond (to Br)"}}}, "structure": {"cell": {"a": 8.345, "b": 11.693, "c": 8.01}, "sites": [["Cs", "4c", 0.0612, 0.25, 0.4818], ["Eu", "4a", 0, 0, 0], ["Br", "4c", 0.4924, 0.25, 0.5681], ["Br", "8d", 0.1998, 0.5352, 0.6959]], "relaxed_in": "r²SCAN+rVV10", "starting_structure": "a measured one from the Crystallography Open Database"}, "ground_state": {"method": "r²SCAN+rVV10", "program": "dft", "energy_above_hull_meV_per_atom": 19, "magnetic_order": "ferromagnetic", "kind_of_order_is_decided_in_this_method": false}, "notes_on_the_results": {"notes": ["No hyperfine field is given, since in our tests at Eu and Gd its contact part was 3 to 8 times the whole measured field.", "The remaining notes are on the crystal's structure and ground state.", "The magnetic order is undecided, since the lowest states are too close to rank with confidence.", "The gap depends on the order: in r²SCAN+rVV10 and on the same k-points, another state, with opposed spins and no net moment, has a gap that is 0.08 eV wider."]}, "run_times": {"this_property": ["r²SCAN+rVV10 single point with electric field gradients (20 atoms, 64 k-points, spin-polarised): 52 s on 16 vCPUs (AMD EPYC)."]}}